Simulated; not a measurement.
{"formula": "Y2Rh3Ir2B4", "space_group": "Fmmm", "property": "plasma frequency and Fermi velocity", "method": {"name": "r²SCAN", "program": "Our DFT code and BoltzTraP2 26.3.1", "known_error": "In our tests on 28 metals, its plasma frequencies missed the measured ones by 13% in the median and were mostly too high, most of all in the magnets Fe and FeSn, at 1.7 and 2.6 times the measured."}, "notes": ["BoltzTraP2 interpolated the bands from 240 irreducible k-points. The sums over the Fermi surface are at 300 K, without spin–orbit coupling. The plasma frequency is Drude's, unscreened. All electrons are taken to have one mean free path λ, which isn't calculated. Correlations that make electrons heavier are left out."], "values": {"plasma_frequency_eV": 2.98, "rms_fermi_velocity_1e5_m_per_s": 3.98, "resistivity_times_mean_free_path_1e-16_ohm_m2": 23.5, "lowest_plasma_frequency_eV": 2.33, "highest_plasma_frequency_eV": 3.68, "resistivity_times_mean_free_path_along_best_axis_1e-16_ohm_m2": 16.2, "resistivity_times_mean_free_path_along_worst_axis_1e-16_ohm_m2": 36.5}, "structure": {"cell": {"a": 5.47, "b": 9.665, "c": 11.304}, "sites": [["Y", "8i", 0, 0, 0.3586], ["Rh", "4a", 0, 0, 0], ["Rh", "8f", 0.25, 0.25, 0.25], ["Ir", "8e", 0.25, 0.25, 0], ["B", "16m", 0, 0.1575, 0.1321]], "relaxed_in": "r²SCAN", "starting_structure": "a calculated one from the Open Quantum Materials Database"}, "ground_state": {"method": "r²SCAN", "program": "our DFT code", "energy_above_hull_meV_per_atom": 42, "magnetic_order": "none"}, "repeats": [{"of": "a sum over the Fermi surface", "report": ["Fermi surface at 300 K, on the structure that our DFT code relaxed, by BoltzTraP2 on VASP's bands in r²SCAN without spin–orbit coupling.", "The plasma frequency is 3.68 eV along b, 2.78 along c and 2.33 along a, with a root mean square of 2.98. The root-mean-square velocity is 3.98 × 10⁵ m/s. On its own k-mesh and at 300 K, this sum has 0.29 states per eV and atom at the Fermi level.", "With one mean free path for all electrons, the resistivity times that path is 16.2 × 10⁻¹⁶ Ω m² along b, 25.8 along c and 36.4 along a, with a harmonic mean of 23.5.", "Each run chooses its own uniform k-mesh, which here has 1,372 points, so part of any difference from another run may be the mesh's."], "run_times": {"this_calculation": ["BoltzTraP2, band interpolation and Boltzmann transport, 2 runs (11 atoms, 6 bands): 5 s (99 irreducible k-points) and 9 s (240 irreducible k-points) on 4 vCPUs (AMD EPYC)."]}}], "notes_on_the_results": {"notes": ["The plasma frequency is 3.68 eV along b, 2.78 along c and 2.33 along a, with a root mean square of 2.98. On their own k-mesh, these sums have 0.29 states per eV and atom at the Fermi level.", "The resistivity times λ is 16.2 × 10⁻¹⁶ Ω m² along b, 25.7 along c and 36.5 along a, with a harmonic mean of 23.5."]}, "run_times": {"this_property": ["Our DFT code, r²SCAN single point with band energies, 3 runs (11 atoms, 7×7×7 k-mesh): from 8 s (bands at 99 k-points) to 29 s (bands at 320 k-points) on 16 vCPUs (Intel Xeon), summing to 55 s.", "BoltzTraP2, band interpolation and Boltzmann transport, 2 runs (11 atoms, 6 bands): 9 s (99 irreducible k-points) and 9 s (240 irreducible k-points) on 4 vCPUs (AMD EPYC).", "Together these used 16 vCPU-minutes."]}}